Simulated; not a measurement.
{"formula": "Fe2CoPd3", "space_group": "Cmmm", "property": "electric field gradients and quadrupole couplings", "method": {"name": "r²SCAN", "program": "our DFT code", "known_error": "In our tests on 74 crystals, none a known magnet or with a U, 83 quadrupole couplings lay typically 10% from the measured ones, but small ones can be far off, and in four salts with nearly degenerate d orbitals Fe's Mössbauer splittings were mostly 1.6 to 3 times too large."}, "notes": ["The gradients are for atoms at rest. Vzz is the tensor's principal value of largest size. A coupling is the size of eQVzz/h, for the isotope's tabulated quadrupole moment Q (Stone, IAEA, INDC(NDS)-0833, 2021). A site's number counts its element's sites in the structure's order.", "The gradients are those of the magnetic state, whose order, uneven filling of the orbitals or slight distortion can give a site a gradient or an asymmetry that the structure's symmetry forbids. Where it makes a site's atoms differ, the largest is given. An NQR line leaves out the hyperfine field of that order, which would split it.", "The remaining notes are on the crystal's structure and ground state.", "r²SCAN puts the magnetic metals Cr, Fe and Co too low in energy beside many of their compounds, so one that has been made can seem unstable, most of all where that element is among its competing phases.", "r²SCAN can give a metal moments that are too large, or that the real one lacks, and can choose the wrong order."], "caution": "Some of these results are doubtful; see the notes after them.", "structure": {"cell": {"a": 3.771, "b": 11.561, "c": 3.728}, "sites": [["Fe", "4i", 0, 0.3391, 0], ["Co", "2a", 0, 0, 0], ["Pd", "2c", 0.5, 0, 0.5], ["Pd", "4j", 0, 0.1669, 0.5]], "relaxed_in": "r²SCAN", "starting_structure": "a calculated one from the Alexandria database"}, "values": {"sites": {"Fe": {"Vzz_1e21_V_per_m2": -0.4, "asymmetry": 0.91}, "Co": {"Vzz_1e21_V_per_m2": -3.0, "asymmetry": 0.77, "Vzz_axis": "along c", "isotope": "59Co", "quadrupole_coupling_size_MHz": 30.5, "highest_NQR_line_MHz": 6.12}, "Pd1": {"Vzz_1e21_V_per_m2": 1.52, "asymmetry": 0.0, "isotope": "105Pd", "quadrupole_coupling_size_MHz": 24.2, "highest_NQR_line_MHz": 7.26}, "Pd2": {"Vzz_1e21_V_per_m2": 1.61, "asymmetry": 0.01, "isotope": "105Pd", "quadrupole_coupling_size_MHz": 25.7, "highest_NQR_line_MHz": 7.72}}}, "ground_state": {"method": "r²SCAN", "program": "our DFT code", "energy_above_hull_meV_per_atom": 93, "magnetic_order": "ferromagnetic"}, "notes_on_the_results": {"notes": ["By Löwdin's projections, Co's d orbitals hold 7.67 electrons, and dxy + dx²−y² − (dxz + dyz)/2 − dz² is −0.07, with z along the axis of Vzz. These counts move charge from anions to cations, so they compare only between sites with like neighbours, and to about 0.03 electron. A positive imbalance makes Vzz more positive, but uneven p orbitals, which aren't counted, often outweigh it.", "The gradient at Pd1 and Pd2 is what is left of large parts that cancel. In our repeats of gradients over 0.3 × 10²¹ V/m² that passed our other checks, our DFT code's and VASP's sizes differed by over a quarter at 3 of 36 sites of Pd and 12 of 55 of Pt.", "At Fe, Pd1 and Pd2, a coarser mesh of k-points may change the gradient by up to a quarter, or by 0.04 × 10²¹ V/m² where it is small.", "Where the asymmetry is near 1, Vzz's sign and axis say little."]}, "run_times": {"this_property": ["Our DFT code, r²SCAN single point with electric field gradients, 2 runs (6 atoms, spin-polarised): 55 s (2,304 k-points) and 2.0 min (4,800 k-points) on 16 vCPUs (AMD EPYC).", "Our DFT code, r²SCAN single point (6 atoms, 1,080 k-points, spin-polarised): 1.7 min on 4 vCPUs (AMD EPYC).", "Together these used 54 vCPU-minutes."]}}